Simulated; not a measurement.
{"formula": "Sc2Rh5GeSi2", "space_group": "P4/mbm", "property": "plasma frequency and Fermi velocity", "method": {"name": "r²SCAN", "program": "The DFT code and BoltzTraP2 26.3.1", "known_error": "In our tests on 28 metals, its plasma frequencies missed the measured ones by 13% in the median and were mostly too high, most of all in the magnets Fe and FeSn, at 1.7 and 2.6 times the measured."}, "notes": ["BoltzTraP2 interpolated the bands from 488 irreducible k-points. The sums over the Fermi surface are at 300 K, without spin–orbit coupling. The plasma frequency is Drude's, unscreened. All electrons are taken to have one mean free path λ, which isn't calculated. Correlations that make electrons heavier are left out."], "values": {"plasma_frequency_eV": 4.04, "rms_fermi_velocity_1e5_m_per_s": 4.91, "resistivity_times_mean_free_path_1e-16_ohm_m2": 16.5, "lowest_plasma_frequency_eV": 2.22, "highest_plasma_frequency_eV": 6.25, "resistivity_times_mean_free_path_along_best_axis_1e-16_ohm_m2": 7.39, "resistivity_times_mean_free_path_along_worst_axis_1e-16_ohm_m2": 42.9}, "structure": {"cell": {"a": 9.345, "c": 3.431}, "sites": [["Sc", "4g", 0.1734, 0.6734, 0], ["Rh", "2c", 0, 0.5, 0.5], ["Rh", "8j", 0.0712, 0.2075, 0.5], ["Ge", "2a", 0, 0, 0], ["Si", "4g", 0.3747, 0.8747, 0]], "relaxed_in": "r²SCAN", "starting_structure": "a calculated one from the Alexandria database"}, "ground_state": {"method": "r²SCAN", "program": "dft", "energy_above_hull_meV_per_atom": 74, "magnetic_order": "none"}, "notes_on_the_results": {"notes": ["The plasma frequency is 2.22 eV in the ab plane and 6.25 along c, with a root mean square of 4.04. On their own k-mesh, these sums have 0.39 states per eV and atom at the Fermi level.", "The resistivity times λ is 42.9 × 10⁻¹⁶ Ω m² in the ab plane and 7.39 along c, with a harmonic mean of 16.5."]}, "run_times": {"this_property": ["r²SCAN single point with band energies, 7 runs (20 atoms, 144 k-points): from 15 s (bands at 40 k-points) to 65 s (bands at 320 k-points) on 16 vCPUs, summing to 5.0 min.", "BoltzTraP2, band interpolation and Boltzmann transport, 4 runs (20 atoms, 11 bands): from 2 s (40 irreducible k-points) to 6 s (488 irreducible k-points) on 4 vCPUs (AMD EPYC), summing to 13 s.", "Together these used 81 vCPU-minutes."]}}